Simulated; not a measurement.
{"formula": "Ca2PtGa7", "space_group": "P-4m2", "property": "relaxed structure and formation energy", "method": {"name": "r²SCAN", "program": "dft", "known_error": "On alloys and other crystals with few anions or none in our tests, it missed measured formation enthalpies by 0.05 eV per atom and volumes by 1.5% on average. Its competing phases and elements may have used any of our builds. Put on one zero, their energies agreed within 0.13 meV per atom in nine of ten, but about one magnetic run in fifty ended in another state."}, "notes": ["A learned potential took the relaxation's first steps, and DFT finished it. No distortion of lower symmetry was looked for, except any that an order of spins or orbitals brings, so the crystal may be unstable against one.", "The values with spin–orbit coupling rest on a further run, with no atom moved. All the others leave it out.", "The hull is built from a list of measured and predicted phases of these elements, in the same method. Most of those were relaxed by a learned potential and then loosely by DFT, which in a few left the potential's cell as it was.", "In our tests the cohesive energies of 22 transition metals missed by 0.4 eV per atom on average, and a compound carries its elements' errors in proportion.", "The states at the Fermi level are averaged over about 0.1 eV.", "A label such as Ga1 counts that element's sites, in the structure's order.", "The formation energy is relative to fcc Ca, fcc Pt and α-Ga.", "Our list of phases has no other structure of this formula, so none was compared."], "values": {"formation_energy_eV_per_atom": -0.548, "energy_above_hull_meV_per_atom": 39, "cohesive_energy_eV_per_atom": 3.52, "band_gap_eV": 0.0, "states_at_fermi_level_per_eV_per_atom": 0.29, "unenhanced_sommerfeld_coefficient_mJ_per_K2_per_mol_of_atoms": 0.68, "density_g_per_cm3": 6.59, "volume_Å3_per_atom": 19.23, "magnetic_order": "none", "formation_energy_with_spin_orbit_eV_per_atom": -0.542, "band_gap_with_spin_orbit_eV": 0.0, "states_at_fermi_level_with_spin_orbit_per_eV_per_atom": 0.29, "dimensions_of_bonding": 3, "is_polar": false, "nearest_neighbours_Å": {"Ga–Ga": 2.48, "Pt–Ga": 2.55, "Ca–Ga": 3.19}, "neighbours": {"Ca": "14 Ga at 3.19 to 3.53 Å and 2 Pt at 3.35 Å", "Pt": "8 Ga (4 at 2.55 and 4 at 2.97 Å) and 4 Ca at 3.35 Å [distorted cuboctahedron]", "Ga1": "4 Ga at 2.55 Å, 4 Pt at 2.97 Å and 4 Ca at 3.35 Å [distorted cuboctahedron]", "Ga2 and Ga3": "8 Ga (4 at 2.60 and 4 at 2.97 Å) and 4 Ca at 3.53 Å [distorted cuboctahedron]", "Ga4": "5 Ga (1 at 2.48 and 4 at 2.60 Å) and 4 Ca at 3.25 Å", "Ga5": "3 Ga (1 at 2.48 and 2 at 2.55 Å), 2 Pt at 2.55 Å and 4 Ca at 3.19 Å"}, "lowest_mixture_of_other_formulas": [{"formula": "CaGa4", "space_group": "I4/mmm", "share_of_atoms": 0.5, "formation_energy_eV_per_atom": -0.422, "structure_is_from": "the Materials Project"}, {"formula": "CaPtGa3", "space_group": "Cmcm", "share_of_atoms": 0.5, "formation_energy_eV_per_atom": -0.751, "structure_is_by_analogy": true}], "energy_above_that_mixture_meV_per_atom": 39}, "structure": {"cell": {"a": 4.201, "c": 10.895}, "sites": [["Ca", "2g", 0, 0.5, 0.2391], ["Pt", "1a", 0, 0, 0], ["Ga", "1b", 0.5, 0.5, 0], ["Ga", "1c", 0.5, 0.5, 0.5], ["Ga", "1d", 0, 0, 0.5], ["Ga", "2g", 0, 0.5, 0.6403], ["Ga", "2g", 0, 0.5, 0.8675]], "relaxed_in": "r²SCAN", "before_relaxation": {"source": "a calculated one from the Alexandria database", "space_group": "P-4m2", "cell": {"a": 4.325, "c": 10.752}, "sites": [["Ca", "2g", 0, 0.5, 0.2393], ["Pt", "1a", 0, 0, 0], ["Ga", "1b", 0.5, 0.5, 0], ["Ga", "1c", 0.5, 0.5, 0.5], ["Ga", "1d", 0, 0, 0.5], ["Ga", "2g", 0, 0.5, 0.6385], ["Ga", "2g", 0, 0.5, 0.8706]]}}, "notes_on_the_results": {"notes": ["No moments survive from a start with parallel spins."]}, "run_times": {"relaxation_and_ground_state": ["The learned potential PET-MAD, first guess at the structure, which DFT may not use (10 atoms): 11 s on 4 vCPUs (Intel Xeon).", "r²SCAN single point, 4 runs (10 atoms): from 16 s (196 k-points, light settings) to 30 s (432 k-points) on 4 vCPUs (Intel Xeon), summing to 95 s.", "r²SCAN relaxation (10 atoms, 196 k-points, 6 steps): 40 s on 4 vCPUs (Intel Xeon).", "r²SCAN single point with band energies (10 atoms, 256 k-points, bands at 115 k-points): 19 s on 16 vCPUs (Intel Xeon).", "r²SCAN single point with density of states (10 atoms, 147 k-points, 1,176-point k-mesh for the density of states): 14 s on 16 vCPUs (Intel Xeon).", "r²SCAN+SOC single point with density of states (10 atoms, 147 k-points, 1,176-point k-mesh for the density of states): 52 s on 16 vCPUs (Intel Xeon).", "Together these used 32 vCPU-minutes."]}}